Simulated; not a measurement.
{"formula": "Cs2LiSrCl5", "space_group": "Cmc2_1", "property": "refractive index and optical absorption", "method": {"name": "r²SCAN+rVV10 by independent particles, moved to HSE06's gap, without excitons, local fields, phonons or spin–orbit coupling", "program": "dft", "known_error": "In our tests on 54 crystals with direct gaps over 1.2 eV, it missed the refractive index measured below the gap by 3% on average, while Abbe numbers were about a quarter too high, and absorption near the edge was often only half the measured."}, "notes": ["The onsets rest on HSE06's gap, which is too narrow in such halides, and leave out excitons, which lower a real edge and so take back part of that error. In our tests on five, that gap lay from 1.5 eV under the measured edge of absorption to 0.3 above it.", "The remaining notes are on the crystal's structure and ground state.", "The gap of a halide in r²SCAN+rVV10 is typically 25 to 35% too narrow, by our tests."], "values": {"refractive_index_at_long_wavelengths": 1.61, "electronic_permittivity": 2.6, "refractive_index_at_589_nm": 1.63, "refractive_index_at_589_nm_by_polarisation": {"along a": 1.64, "along b": 1.63, "along c": 1.62}, "birefringence_at_long_wavelengths": 0.015, "birefringence_at_589_nm": 0.015, "abbe_number": 50, "onset_of_direct_absorption_at_1_per_μm_eV": 6.49, "onset_above_band_gap_eV": 0.13, "onset_of_direct_absorption_at_10_per_μm_eV": 7.43, "direct_absorption_at_589_nm_per_μm": 0, "efficiency_of_an_ideal_solar_cell_0.5_μm_thick_by_direct_absorption_percent": 0.0}, "structure": {"cell": {"a": 4.403, "b": 18.715, "c": 14.124}, "sites": [["Cs", "4a", 0, 0.1095, 0], ["Cs", "4a", 0, 0.1338, 0.3518], ["Li", "4a", 0, 0.4574, 0.2605], ["Sr", "4a", 0, 0.188, 0.6599], ["Cl", "4a", 0, 0.0341, 0.685], ["Cl", "4a", 0, 0.3005, 0.0276], ["Cl", "4a", 0, 0.3255, 0.2968], ["Cl", "4a", 0, 0.338, 0.6732], ["Cl", "4a", 0, 0.4932, 0.9071]], "relaxed_in": "r²SCAN+rVV10", "starting_structure": "a calculated one from the Alexandria database"}, "ground_state": {"method": "r²SCAN+rVV10", "program": "dft", "energy_above_hull_meV_per_atom": 38, "magnetic_order": "none"}, "notes_on_the_results": {"notes": ["Every transition is moved up by 0.79 eV, which makes the least direct gap 6.36 eV, as in HSE06. That is also its band gap.", "The transition across r²SCAN+rVV10's least direct gap, at Γ, is weak: its Kane energy 2|p|²/m is 0.72 eV, as a mean over polarisations (2.1 along a, 0.00 along b and 0.00 along c). The first transition at that point whose mean Kane energy is 1 eV or more lies 0.09 eV higher.", "Some polarisation reaches 1 per μm at 6.41 eV, and at 6.58 eV all of them do, a spread of 0.17 eV. By axis, it is first reached at 6.41 eV along a, 6.48 eV along b and 6.58 eV along c.", "Up to 13 eV, the mean ε₂, smoothed by 0.1 eV, has peaks of 3.8 at 9.4 eV and 3.2 at 10.7 eV."]}, "run_times": {"this_property": ["HSE06 single point with band energies (18 atoms, 10 k-points, bands at 5 k-points): 24 s on 16 vCPUs (Intel Xeon).", "r²SCAN+rVV10 single point with independent-particle optics (18 atoms, 40 k-points, 20-point k-mesh for the optics, 185 bands, k·p interpolation between the k-points): 3.3 min on 4 vCPUs (Intel Xeon).", "r²SCAN+rVV10 single point with independent-particle optics (18 atoms, 40 k-points, 1 k-point for the optics, 72 empty bands): 2.0 min on 4 vCPUs (Intel Xeon).", "Together these used 28 vCPU-minutes."]}}